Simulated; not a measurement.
{"formula": "Ru2AlP", "space_group": "P4/mmm", "property": "orbital make-up of the electronic states", "method": {"name": "r²SCAN, with Löwdin's projections of the states", "program": "our DFT code", "known_error": "In our tests on 61 crystals, our DFT code and VASP agreed within 0.05 eV on a centre and 1 point on a share nine times in ten, but another choice of orbitals often changes a share by 10 to 60% of itself, and typically moves a centre by 0.1 eV, or by 0.3 for an early metal's d and 0.7 for a metal's p."}, "notes": ["Our DFT code projects the states on free atoms' orbitals, made orthogonal by Löwdin's method, and our own script averages over energy, so counts and shares are approximate.", "A shell's centre is the mean energy of the middle 80% of its filled states, over all its element's atoms, and its marks are the means around their 10% and 90% points. Its count includes its share of the bonds, so a formally empty shell has one too.", "Energies are from the Fermi level, and states are counted down to −12 eV, or −17 for Al 3p and P 3p. A shell may have gaps between its marks, so its centre is a mean and needn't be a level. Weight in a distant band can pull a mark far out, and the centre too.", "Densities of states are of both spins, and are converged to about 5%, except beside narrow peaks and in dips. Those at the Fermi level are averaged over about 0.1 eV, so beside a steep edge they take in its tail.", "The rest of the states lies in shells that aren't named, such as most elements' outer s, or in no orbital, as between the atoms. Most metals' empty p shells aren't projected on, so their neighbours' counts and shares take in part of that weight."], "caution": "The crystal's structure or ground state is in some doubt; see the notes after the results.", "values": {"filled_shells": {"Ru 4d": {"electrons_per_atom": 7.4, "centre_eV": -3.19, "lower_mark_eV": -6.5, "upper_mark_eV": -1.2}, "Al 3p": {"electrons_per_atom": 2.0, "centre_eV": -4.69, "lower_mark_eV": -8.8, "upper_mark_eV": -1.6}, "P 3p": {"electrons_per_atom": 3.2, "centre_eV": -6.04, "lower_mark_eV": -8.6, "upper_mark_eV": -2.6}}, "states_at_the_fermi_level_per_eV_per_atom": 0.16, "mean_states_per_eV_per_atom_in_ranges_from_the_fermi_level": {"−1.5 to 0 eV": 0.47, "−0.3 to 0 eV": 0.15, "0 to 0.3 eV": 0.18, "0 to 1.5 eV": 0.52}, "shares_at_the_fermi_level_percent": {"Ru 4d": 56, "P 3p": 10, "Al 3p": 10, "the rest": 24}, "states_at_the_fermi_level_per_eV_per_atom_of_its_element": {"Ru 4d": 0.18, "Al 3p": 0.063, "P 3p": 0.065}}, "structure": {"cell": {"a": 2.924, "c": 5.952}, "sites": [["Ru", "2g", 0, 0, 0.2654], ["Al", "1c", 0.5, 0.5, 0], ["P", "1d", 0.5, 0.5, 0.5]], "relaxed_in": "r²SCAN", "starting_structure": "a calculated one from the Alexandria database"}, "ground_state": {"method": "r²SCAN", "program": "our DFT code", "energy_above_hull_meV_per_atom": 87, "magnetic_order": "none"}, "notes_on_the_results": {"notes": ["Within 1.5 eV of the Fermi level the density of states, per eV and atom and averaged over about 0.1 eV, is highest (0.92) at the lower end of that range. Within 1.5 eV of the Fermi level it is lowest (0.14) at −0.15 eV.", "The remaining notes are on the crystal's structure and ground state.", "Another structure of this formula, one built by analogy with a form of MgRu₂P, in space group Cmcm, lies 71 meV per atom below the crystal."]}, "run_times": {"this_property": ["Our DFT code, r²SCAN single point with density of states (4 atoms, 864 k-points, 5,324-point k-mesh for the density of states): 24 s on 4 vCPUs (Intel Xeon)."]}}